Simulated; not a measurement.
{"formula": "YPdBi", "space_group": "F-43m", "property": "orbital make-up of the electronic states", "method": {"name": "r²SCAN, with Löwdin's projections of the states", "program": "our DFT code", "known_error": "In our tests on 61 crystals, our DFT code and VASP agreed within 0.05 eV on a centre and 1 point on a share nine times in ten, but another choice of orbitals often changes a share by 10 to 60% of itself, and typically moves a centre by 0.1 eV, or by 0.3 for an early metal's d and 0.7 for a metal's p."}, "notes": ["Our DFT code projects the states on free atoms' orbitals, made orthogonal by Löwdin's method, and our own script averages over energy, so counts and shares are approximate.", "A shell's centre is the mean energy of the middle 80% of its filled states, over all its element's atoms, and its marks are the means around their 10% and 90% points. Its count includes its share of the bonds, so a formally empty shell has one too.", "Energies are from the valence-band top, and states are counted down to −12 eV, or −17 for Y 4d, Bi 6s and Bi 6p. A shell may have gaps between its marks, so its centre is a mean and needn't be a level. Weight in a distant band can pull a mark far out, and the centre too.", "The shares of the highest filled and the lowest empty state are means over any states that are degenerate with them. Those within 0.3 eV can differ, since a flatter band nearby can outweigh that state.", "The rest of the states lies in shells that aren't named, such as most elements' outer s, or in no orbital, as between the atoms. At the lowest empty state it is so large that the named shells are a poor description. Most metals' empty p shells aren't projected on, so their neighbours' counts and shares take in part of that weight.", "The d shell of Y is wide enough to take in part of the neighbours' states, so its weight in the filled states can be too high.", "These states are calculated without spin–orbit coupling, which would split Bi 6p, and could mix or swap the make-up of the band edges.", "The remaining notes are on the crystal's structure and ground state.", "The ground state's two gaps alone don't show whether spin–orbit coupling has inverted the bands.", "Without spin–orbit coupling, the gap in r²SCAN of a compound of Pb, Bi or Po can be far wider than the real one, as it is in PbTe and Bi₂Te₃.", "With spin–orbit coupling a gap in r²SCAN is usually too narrow, unless the bands are inverted, so it needn't be nearer the real one than the gap without."], "structure": {"cell": {"a": 6.686}, "sites": [["Y", "4a", 0, 0, 0], ["Pd", "4c", 0.25, 0.25, 0.25], ["Bi", "4b", 0.5, 0.5, 0.5]], "relaxed_in": "r²SCAN", "starting_structure": "a calculated one from the Materials Project"}, "values": {"filled_shells": {"Y 4d": {"electrons_per_atom": 2.0, "centre_eV": -2.83, "lower_mark_eV": null, "upper_mark_eV": -1.1}, "Pd 4d": {"electrons_per_atom": 9.3, "centre_eV": -3.8, "lower_mark_eV": -4.7, "upper_mark_eV": -2.5}, "Bi 6s": {"electrons_per_atom": 1.6, "centre_eV": -11.63, "lower_mark_eV": -11.9, "upper_mark_eV": -8.6}, "Bi 6p": {"electrons_per_atom": 3.7, "centre_eV": -3.18, "lower_mark_eV": -5.1, "upper_mark_eV": -1.4}}, "shares_within_0.3_eV_of_the_valence_band_top_percent": {"Y 4d": 61, "Bi 6p": 29, "Pd 4d": 5, "the rest": 5}, "shares_within_0.3_eV_of_the_conduction_band_bottom_percent": {"Y 4d": 60, "Pd 4d": 16, "Bi 6p": 14, "Bi 6s": 2, "the rest": 8}, "shares_of_the_highest_filled_state_percent": {"Y 4d": 70, "Bi 6p": 22, "Pd 4d": 2, "the rest": 6}, "shares_of_the_lowest_empty_state_percent": {"Bi 6s": 45, "the rest": 55}}, "ground_state": {"method": "r²SCAN", "program": "our DFT code", "energy_above_hull_meV_per_atom": 0, "magnetic_order": "none"}, "notes_on_the_results": {"notes": ["Part of Y 4d lies far down, among the s bands, which pull its lower mark down to −7.2 eV, so that isn't given as a value."]}, "run_times": {"this_property": ["Our DFT code, r²SCAN single point with density of states (3 atoms, 8×8×8 k-mesh, 14×14×14 k-mesh for the density of states): 11 s on 4 vCPUs (Intel Xeon)."]}}